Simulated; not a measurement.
{"property": "capture of carriers at a defect's level", "host": "zinc-blende GaAs", "formula": "GaAs", "space_group": "F-43m", "defect": "Cu on a site of Ga next to Mg on a site of Ga", "symbol": "Cu_Ga–Mg_Ga", "level": "(-2/-3)", "series": ["Capture at the levels of Cu_Ga–Mg_Ga in zinc-blende GaAs", "Capture at the (-2/-3) level of Cu_Ga in zinc-blende GaAs, alone and with a neighbouring defect", "Capture at the (-2/-3) level of Mg_Ga in zinc-blende GaAs, alone and with a neighbouring defect"], "method": "Every value is calculated by DFT, and not measured, in our plane-wave PAW DFT code. Each is under its method's name: the screened hybrid HSE06; DD-r²SCAN, which is r²SCAN with a share of 1/ε∞ = 0.086 of unscreened exact exchange; the middle-range hybrid HISS; or plain r²SCAN, whose gap is too narrow. The cell has 216 sites, on r²SCAN's lattice, with one mean-value k-point and smooth cutoffs centred on 360 eV (HSE06 and HISS) and 450 eV (DD-r²SCAN and r²SCAN). The defect's runs and the band edges take large frozen cores for As. Each charge's start came from a search of many sites, shapes and spins in r²SCAN and HSE06, on an earlier build. HSE06 relaxed those starts. To find two states that a downhill path joins, one charge's structure is then given the other charge and relaxed. Each method relaxed both states at those spins, and followed each along the line through the minima, with closed shells kept unpolarised. Lower electronic states were searched for at both minima's structures, and not at the other points. The points take a looser SCF tolerance than the default, which moved a test's energy by under 0.2 meV. Where the carrier leaves its orbital on the defect, the difference of the two curves is extended as a straight line. Levels have Kumagai and Oba's correction (Phys. Rev. B 89, 195205), and count from that method's own band edges. The ions beyond the cell are added, as a second vibration that a point charge displaces, to the relaxation energies, Huang–Rhys factors, light, barriers and cross-sections. Cross-sections follow Alkauskas, Yan and Van de Walle (Phys. Rev. B 90, 075202), on each method's anharmonic curves. All take HSE06's electron–phonon coupling with the bands within 26 meV of the edge, uncorrected for the cell's charge, and a point charge's Sommerfeld factor at HSE06's harmonic mean mass. That analysis is by our own code. There is no spin–orbit coupling, dispersion term, vibrational entropy or narrowing of the gap by vibrations.", "lab_check": {"result": "This kind missed most of the marks that were set before it was compared with measurements. Only its levels passed. The figures are HSE06's, mostly for Si, Ge and GaN, and no gate oxide or silicon nitride was checked.", "levels": "Passed in HSE06 and DD-r²SCAN, and missed in the other two. 55 of 57 were found, and missed by 0.13 eV on average (10% of the gap), and by up to 0.67. DD-r²SCAN's missed by 0.13, HISS's by 0.18 and r²SCAN's by 0.28. Differences within a host missed by 0.14 eV, which is 90% of their mean size, though those over 0.2 eV had the right sign in 93% of pairs. The only three in oxides (Ga₂O₃ and ZnO) were all about 0.4 eV too shallow (34 to 71% of their depth). HSE06's gaps of GaN and AlN are 8% too narrow, and the other hybrids' 5 to 16% too wide. Oxides' gaps may be further off.", "relaxation_energies": "Missed. 20 were too large by 0.17 eV on average (53% of the measured mean), as an offset and not a factor, and the other hybrids' were larger still. In GaN about 0.07 eV of that comes from how the measured ones are defined. Changes within a host were good to 28%, and those over 0.1 eV had the right sign in 96% of pairs. Ten phonon energies were 37% too low, largely as they leave out the ions beyond the cell.", "light": "Missed. All 16 energies were too low, by 0.45 eV on average (17%; DD-r²SCAN's missed by 12% and HISS's by 11%) and by up to 1.3 in ZnO, though changes over 0.2 eV within a host all had the right sign. Ten widths in GaN were within 11% on average, but their order was unreliable.", "cross_sections": "Missed badly. 30 of 44 got a value. The 16 that release under three times their relaxation energy were off by a median factor of 10, and by up to 10⁵. The other 14 were off by a median factor of about 6,000, and by up to 10¹⁰ or more, nearly all too low, as were all 7 at attractive centres.", "barriers": "Missed. The cross-sections' own had a value for only 11, which missed by 0.02 eV on average, or as much as their size. Of the 16 classical barriers on the curves, 8 were under 0.1 eV, and the rest were 0.12 to 2.3 eV. So a high barrier or a small cross-section here doesn't show that the real capture is slow."}, "known_error": "A random sample, of 69 levels of 25 defects, was repeated in HSE06 in a cell about twice as large, at one k-point. In gaps over 2 eV the levels moved by 0.3% of the gap on average, the relaxation energies by 1.5% of their mean and the barriers by 5% of theirs. In narrower gaps those were 1.3%, 7% and 27%, the last mostly in a few cases. Cross-sections typically moved under twofold, but at worst by over 10⁵ (in Ge). By the later, fuller set of those repeats, about one in nine distances between the minima, and one in seven Huang–Rhys factors, moved by 10% or more. Searching 26 crossings in all coordinates changed their barriers by about 20% of their mean, and lowered 5 by over 0.1 eV. In a small cell, VASP's HSE06 repeated 172 sums of the two relaxation energies to 0.3% of their mean in the wider gaps, and to 0.5% in the narrower. In one more it ended in another electronic state, and was 55% higher. A barrier that rests on an extended curve is rough. Searching 61 defects again, with three times the random moves, found a lower state at 7 of their 183 stable charges (4%).", "definitions": "Q is the mass-weighted distance along the straight line from the higher charge's minimum (x = 0) to the lower's (x = 1). A charge's relaxation energy is its energy at the other's structure above its own minimum. Its phonon energy is from the cell's curvature along Q about that minimum, and its Huang–Rhys factor counts the phonons in its relaxation. A barrier on the curves is the least classical energy at which the two states meet, with the carrier at its band's edge. Tunnelling or a crossing off the line can make a real activation energy far lower, and a repulsive centre's field adds to it. Marcus's is (released − λ)²/4λ, for the mean relaxation energy λ, where the two are within twofold. A capture is inverted if it releases more than the final charge's relaxation energy. Light's energies are vertical ones, between the level and that band's edge. They're given where they lie in the gap and both charges keep the carrier on the defect, and don't show that it glows. A width is at half height, for a Gaussian. It takes one vibration along the line for all those in the cell, and so is narrower than they would give wherever soft and stiff ones both take part. A cross-section is for direct capture by many phonons alone, into one final structure, and is the coefficient over √(3kT/m), with the density-of-states mass. It leaves out capture through excited or hydrogen-like states, other vibrations, Auger capture and light, so a real one can be far larger. The carrier is taken to be in its band, though many oxides trap holes by themselves. A host's atom between the sites, with an empty site beside it, has sometimes just swung aside by about 1 Å, with its bonds whole. A small v is a vacancy.", "notes_with_values_in_HSE06_unless_they_name_another_method": ["Some of these results are doubtful; see the notes after them."], "band_gap_eV": {"HSE06": 1.35, "DD-r²SCAN": 1.35, "HISS": 1.72, "r²SCAN": 0.96}, "level_above_valence_band_eV": {"HSE06": 0.96, "DD-r²SCAN": 1.01, "HISS": 1.08, "r²SCAN": 0.84}, "distance_between_the_minima_u½Å": {"HSE06": 2.4, "DD-r²SCAN": 2.17, "HISS": 2.35, "r²SCAN": 2.03}, "longest_move_of_an_atom_Å": {"HSE06": 0.12, "DD-r²SCAN": 0.11, "HISS": 0.11, "r²SCAN": 0.1}, "part_of_each_relaxation_energy_from_ions_beyond_the_cell_eV": 0.01, "states": [{"charge": -2, "net_spin_μB": 1, "structure_in_HSE06": "One Cu lies on a 4-fold site of Ga, with 4 As at 2.36 to 2.38 Å. One Mg lies on a 4-fold site of Ga, with 4 As at 2.54 to 2.58 Å. Those two atoms are 3.88 Å apart.", "relaxation_energy_eV": {"HSE06": 0.13, "DD-r²SCAN": 0.11, "HISS": 0.14, "r²SCAN": 0.1}, "phonon_energy_meV": {"HSE06": 13, "DD-r²SCAN": 13, "HISS": 14, "r²SCAN": 13}, "Huang_Rhys_factor": {"HSE06": 9.2, "DD-r²SCAN": 7.9, "HISS": 9.6, "r²SCAN": 6.7}}, {"charge": -3, "net_spin_μB": 0, "structure_in_HSE06": "One Cu lies on a 4-fold site of Ga, with 4 As at 2.36 to 2.37 Å. One Mg lies on a 4-fold site of Ga, with 4 As at 2.50 to 2.56 Å. Those two atoms are 3.97 Å apart.", "relaxation_energy_eV": {"HSE06": 0.13, "DD-r²SCAN": 0.12, "HISS": 0.15, "r²SCAN": 0.1}, "phonon_energy_meV": {"HSE06": 13, "DD-r²SCAN": 14, "HISS": 15, "r²SCAN": 14}, "Huang_Rhys_factor": {"HSE06": 9.4, "DD-r²SCAN": 8.1, "HISS": 9.8, "r²SCAN": 7.0}}], "electron_capture": {"reaction": "Cu_Ga–Mg_Ga(-2) + e⁻ → Cu_Ga–Mg_Ga(-3)", "centre": "repulsive", "energy_released_eV": {"HSE06": 0.39, "DD-r²SCAN": 0.34, "HISS": 0.64, "r²SCAN": 0.12}, "barrier_on_the_curves_eV": {"HSE06": 0.11, "DD-r²SCAN": 0.09, "HISS": 0.35, "r²SCAN": 0.0}, "Marcus's_barrier_eV": {"HSE06": 0.13, "DD-r²SCAN": 0.1, "HISS": 0.41, "r²SCAN": 0.0}, "emitted_light_eV": {"HSE06": 0.25, "DD-r²SCAN": 0.22, "HISS": 0.49}, "its_width_at_0_K_eV": {"HSE06": 0.11, "DD-r²SCAN": 0.11, "HISS": 0.12}, "absorbed_light_that_frees_the_carrier_eV": {"HSE06": 0.51, "DD-r²SCAN": 0.45, "HISS": 0.78, "r²SCAN": 0.22}, "direct_multiphonon_cross_section_at_300_K_cm²": {"HSE06": 5.6e-20, "DD-r²SCAN": 9.5e-20, "HISS": 3.1e-23, "r²SCAN": 7.2e-19}, "its_range_among_the_hybrids_in_decades": 3.5, "in_HSE06": {"coupling_eV_per_u½Å": 0.0007, "coupling_taken_at": "Cu_Ga–Mg_Ga(-3)", "Sommerfeld_factor_at_300_K": 0.064, "coefficient_at_300_K_cm³_per_s": 2.6e-12, "cross_section_cm²": {"150 K": 2.7e-21, "450 K": 2e-19}, "its_activation_energy_near_300_K_eV": 0.1}}, "hole_capture": {"reaction": "Cu_Ga–Mg_Ga(-3) + h⁺ → Cu_Ga–Mg_Ga(-2)", "centre": "attractive", "energy_released_eV": {"HSE06": 0.96, "DD-r²SCAN": 1.01, "HISS": 1.08, "r²SCAN": 0.84}, "barrier_rests_on_an_extended_curve_in": "HSE06, DD-r²SCAN and HISS", "barrier_on_the_curves_eV": {"HSE06": "1.5 to 2.4, by where the extension begins", "DD-r²SCAN": "over 2.5", "HISS": 2.19, "r²SCAN": "not found, as too few points count"}, "Marcus's_barrier_eV": {"HSE06": 1.33, "DD-r²SCAN": 1.67, "HISS": 1.48, "r²SCAN": 1.35}, "emitted_light_eV": {"HSE06": 0.84, "DD-r²SCAN": 0.89, "HISS": 0.94, "r²SCAN": 0.74}, "its_width_at_0_K_eV": {"HSE06": 0.1, "DD-r²SCAN": 0.1, "HISS": 0.11, "r²SCAN": 0.09}, "absorbed_light_that_frees_the_carrier_eV": {"HSE06": 1.1, "DD-r²SCAN": 1.13, "HISS": 1.23, "r²SCAN": 0.94}, "doubts_on_the_cross_section": "An attractive centre often captures much faster through its hydrogen-like states.", "direct_multiphonon_cross_section_at_300_K_cm²": {"DD-r²SCAN": "under 1e-24", "HISS": "under 1e-24"}, "in_HSE06": {"coupling_eV_per_u½Å": 0.015, "coupling_taken_at": "Cu_Ga–Mg_Ga(-2)", "Sommerfeld_factor_at_300_K": 13.0}}, "agreement_between_methods": {"the_level_lies": {"in the gap's upper half": "HSE06, DD-r²SCAN, HISS and r²SCAN"}, "the_lower_barrier_on_the_curves_is": {"the electron's": "DD-r²SCAN and HISS"}, "the_electron's_capture_is": {"inverted": "HSE06, DD-r²SCAN, HISS and r²SCAN"}, "the_hole's_capture_is": {"inverted": "HSE06, DD-r²SCAN, HISS and r²SCAN"}, "range_of_λ_among_the_hybrids_as_percent_of_its_mean": 21}, "atoms_in_HSE06": {"orbital_that_takes_the_carrier": "By Löwdin's projections at x = 0.5 and one k-point, which can make like atoms differ, it has 28% on As1 (mostly p), 18% on As2 (mostly p) and 17% on Cu1 (mostly d), and 9% on the half of the atoms that is furthest from the defect.", "bonds_and_near_distances_that_change_most_Å_from_-2_to_-3": ["As1–Mg1 2.573 → 2.501", "Ga1–As2 2.459 → 2.408", "As7–Mg1 2.578 → 2.550", "As1–Ga2 2.403 → 2.376", "As1–Ga3 2.401 → 2.373", "As8–Ga1 2.479 → 2.459"], "columns": "atom | place at x = 0, in Å from the defect's middle | move to x = 1, in Å | moments at x = 0 and 1, in μB | Bader charges likewise", "nearest_atoms": ["Cu1 | -0.02 1.37 1.37 | 0.03 0.01 0.00 | 0.22 0.00 | 0.22 0.17", "Mg1 | 0.02 -1.37 -1.37 | 0.04 -0.06 -0.06 | 0.03 0.00 | 1.56 1.56", "As1 | 1.52 0.11 0.10 | -0.08 -0.06 -0.06 | 0.25 0.00 | -0.91 -1.02", "As2 | 1.43 2.71 2.70 | -0.06 0.04 0.04 | 0.15 0.00 | -0.66 -0.71", "As3 | -1.38 -0.03 2.73 | 0.02 0.02 -0.02 | 0.01 0.00 | -0.75 -0.71", "As4 | -1.38 2.73 -0.04 | 0.02 -0.02 0.02 | 0.01 0.00 | -0.75 -0.71", "As5 | -1.46 -2.91 0.01 | 0.00 0.00 -0.02 | 0.00 0.00 | -1.07 -1.05", "As6 | -1.46 0.01 -2.92 | 0.00 -0.02 0.00 | 0.00 0.00 | -1.07 -1.05", "As7 | 1.45 -2.88 -2.89 | 0.01 -0.05 -0.05 | 0.03 0.00 | -1.03 -1.05", "Ga1 | 0.03 4.13 4.13 | 0.04 0.04 0.04 | 0.03 0.00 | 0.80 0.79", "Ga2 | 2.87 -1.43 1.35 | -0.04 0.03 -0.05 | 0.01 0.00 | 0.80 0.79", "Ga3 | 2.87 1.36 -1.44 | -0.04 -0.05 0.03 | 0.01 0.00 | 0.80 0.79", "As8 | 1.42 5.59 5.58 | 0.01 0.04 0.04 | 0.03 0.00 | -0.81 -0.83"]}, "curves_in_HSE06": {"columns": "x | Q in u½Å | the cell's energy in eV above its own minimum, of Cu_Ga–Mg_Ga(-2) | of Cu_Ga–Mg_Ga(-3). Brackets mark a point that the curve leaves out, as one charge's electrons are changing their state there or before it, and a dash one that wasn't obtained.", "points": ["-5.11 | -12.28 | 2.563 | (3.782)", "-3.66 | -8.78 | 1.381 | 2.357", "-2.35 | -5.64 | 0.590 | 1.274", "-1.12 | -2.70 | 0.138 | 0.528", "0.00 | 0.00 | 0.000 | 0.120", "0.25 | 0.60 | 0.007 | 0.068", "0.50 | 1.20 | 0.028 | 0.030", "0.75 | 1.80 | 0.062 | 0.008", "1.00 | 2.40 | 0.111 | 0.000", "2.08 | 4.98 | 0.468 | 0.142", "3.21 | 7.70 | (0.983) | 0.602", "4.36 | 10.47 | – | 1.397", "5.59 | 13.43 | – | 2.590"]}, "host_crystal": {"primitive_cell_Å": ["2.8340 -2.8341 0.0000", "-2.8340 0.0000 -2.8340", "2.8340 2.8341 0.0000"], "supercell_matrix": [[3, 6, 3], [3, 0, 3], [3, 0, -3]], "nearest_image_Å": 17, "means_over_directions_in_r²SCAN": {"optical_permittivity": 11.67, "static_permittivity": 13.6, "mean_longitudinal_optical_phonon_meV": 36}, "masses_of_one_band_and_valley_in_HSE06": {"electron": {"density_of_states": 0.061, "harmonic_mean": 0.061}, "hole": {"density_of_states": 0.58, "harmonic_mean": 0.13}}}, "notes_on_the_results": {"notes_with_values_in_HSE06_unless_they_name_another_method": ["In the search for starts this pair at -2 and -3 lay above its separated parts at every Fermi level, so there it isn't bound, and would last only while they can't move.", "In this host bonds that should be equal can come out slightly unequal. "]}, "run_times": ["HSE06 relaxation and search for lower electronic states in our DFT code, 3 runs (216 atoms): 35 to 50 s each on one H100.", "HSE06 in our DFT code: both charges' relaxations, the points of both curves, and the searches for lower electronic states (216 atoms): 424 s on one H100.", "HSE06 relaxation of the perfect supercell, and band edges in the primitive cell, in our DFT code (216 atoms): 17 s on one H200.", "HSE06 electron–phonon couplings with the band edges in our DFT code (216 atoms): 263 s on one H100.", "DD-r²SCAN in our DFT code: both charges' relaxations, the points of both curves, and the searches for lower electronic states (216 atoms): 448 s on one H100.", "DD-r²SCAN relaxation of the perfect supercell, and band edges in the primitive cell, in our DFT code (216 atoms): 23 s on one H100.", "HISS in our DFT code: both charges' relaxations, the points of both curves, and the searches for lower electronic states (216 atoms): 420 s on one H100.", "HISS relaxation of the perfect supercell, and band edges in the primitive cell, in our DFT code (216 atoms): 28 s on one H200.", "r²SCAN in our DFT code: both charges' relaxations, the points of both curves, and the searches for lower electronic states (216 atoms): 2,824 s on 32 vCPUs (Intel Xeon 6975P-C).", "r²SCAN relaxation of the perfect supercell, and band edges in the primitive cell, in our DFT code (216 atoms): 41 s on 32 vCPUs (AMD EPYC)."]}